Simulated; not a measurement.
{"material": "Nb₃Os on Ge(110)", "family": "metallic compounds on silicon and germanium", "design": {"semiconductor": "Ge", "face": "(110)", "contact": "Nb3Os"}, "name": "Nb₃Os on Ge(110)", "semiconductor": "Ge", "semiconductor_face": "(110)", "contact": "Nb3Os", "contact_structure": "relaxed from COD 1523064", "contact_space_group": "Pm-3n", "spin": "none, so any magnetic order is left out", "terminating_element": null, "segregated_element": null, "method": "Periodic cells of alternating semiconductor and contact, each with two interfaces and its own orientation of the contact, which takes the strain. The learned potential PET-MAD chose each cell's endings and arrangement. Our DFT code then relaxed all but the semiconductor's middle in r²SCAN (PAW, 480 eV). A barrier joins r²SCAN's Fermi level to the bulk's HSE06 band edges through the electrostatic potential in that middle, with spin–orbit coupling in the valence edge. It and the interface energy are means of the cell's two interfaces. The interface energy is against the bulk semiconductor and the strained contact, whose strain energy is the learned potential's, at the chemical potentials given, which are in the middle of any range that is left free, and against the pure element for any added atoms. That with no reservoir has each cell at the potentials that favour it least, of those that the two crystals allow. A relaxation has settled once its forces are under 0.12 eV/Å and the next step promises under 0.03 eV, or once they are under 0.35 eV/Å and two steps have gained under 0.03 eV.", "check_against_measurements": {"summary": "This method failed its comparison with measurements on such contacts. Against published barriers of 12 compound contacts on Si and Ge, half of them sputtered nitrides and most with one reading, it was 0.30 eV off (root mean square). The difference between two contacts was 0.36 eV off, which is worse than the 0.26 eV of predicting none, and had the right sign in only 7 of 18 pairs that differ by 0.2 eV or more. Three of the nitrides, including the worst miss, had an amorphous layer at the interface, which the calculation lacks, but it fails without them too. SiGe and interface energies are unchecked. So these values are this method's, and aren't known to be a real contact's.", "properties": {}}, "known_limit": "In the comparison with measurements, six of the seven contacts on Ge whose electron barriers were calculated under 0.35 eV measure 0.49 to 0.60 eV. So a low calculated electron barrier on Ge, or a high one for holes, is probably not a real contact's.", "notes": ["with one cell, the barrier is that of the arrangement found, and another search could give a different one", "every interface is clean and at 0 K; the search lets the outer 3 to 4 Å of each crystal mix, which for a reactive metal can take up most or all of the contact, as that may be only 11 Å thick", "the search is short and can miss the lowest arrangement, and the barriers have no image lowering or band bending", "the k-mesh is shifted to leave out the zone's centre, so states at a band's very edge aren't sampled; a negative barrier means that the Fermi level lies in the band, and its size is rough", "VASP supplied the band edges' small steps from the k-mesh to the true extrema, and the spin–orbit shift"], "caution": "Some of these results are doubtful; see the notes after them.", "electron_barrier_eV": 0.6, "hole_barrier_eV": 0.06, "hse06_band_gap_eV": 0.65, "interface_energy_J_per_m2": 0.76, "interface_energy_with_no_reservoir_J_per_m2": 1.1, "values_are": "means over the cells", "cells_without_a_result": 0, "barrier_standard_error_eV": 0.17, "barrier_standard_error_is": "from the difference between a cell's two interfaces", "chemical_potentials_against_the_elements_eV": {"Ge": 0.0, "Nb": -0.2, "Os": -0.61}, "cells": [{"contact_face": "(110)", "contact_strains_percent": [-4.5, -4.5], "area_angstrom2": 68.3, "formula": "Ge76Nb50Os12", "electron_barrier_eV": 0.6, "hole_barrier_eV": 0.06, "interface_energy_J_per_m2": 0.76, "rough_electron_barriers_at_the_semiconductors_upper_and_lower_faces_from_the_field_in_its_middle_eV": [0.42, 0.77], "depth_of_the_deepest_atom_whose_bonding_differs_from_the_bulks_angstrom": 3.8, "k_mesh": [4, 4, 1], "largest_force_eV_per_angstrom": 0.098, "relaxation_settled": true, "thickest_mixed_layer_angstrom": 1.4, "contact_atoms": 62, "contact_atoms_over_3.6_angstrom_from_the_semiconductors": 36, "structure_from_the_learned_potential": {"lattice_angstrom": [[4.013, 5.676, 0.0], [-8.027, 5.676, 0.0], [2.418, -1.095, 39.462]], "species": ["Os", "Os", "Os", "Os", "Nb", "Nb", "Nb", "Nb", "Nb", "Nb", "Nb", "Nb", "Nb", "Nb", "Nb", "Nb", "Ge", "Ge", "Ge", "Ge", "Ge", "Ge", "Ge", "Ge", "Ge", "Ge", "Ge", "Ge", "Ge", "Ge", "Ge", "Ge", "Ge", "Ge", "Ge", "Ge", "Ge", "Ge", "Ge", "Ge", "Ge", "Ge", "Ge", "Ge", "Ge", "Ge", "Ge", "Ge", "Ge", "Ge", "Ge", "Ge", "Ge", "Ge", "Ge", "Ge", "Ge", "Ge", "Ge", "Ge", "Ge", "Ge", "Ge", "Ge", "Ge", "Ge", "Ge", "Ge", "Ge", "Ge", "Ge", "Ge", "Ge", "Ge", "Ge", "Ge", "Ge", "Ge", "Ge", "Ge", "Ge", "Ge", "Ge", "Ge", "Ge", "Ge", "Ge", "Nb", "Nb", "Ge", "Ge", "Ge", "Ge", "Ge", "Nb", "Nb", "Nb", "Nb", "Nb", "Nb", "Nb", "Nb", "Nb", "Nb", "Nb", "Nb", "Os", "Os", "Os", "Os", "Nb", "Nb", "Nb", "Nb", "Nb", "Nb", "Nb", "Nb", "Nb", "Nb", "Nb", "Nb", "Os", "Os", "Os", "Os", "Nb", "Nb", "Nb", "Nb", "Nb", "Nb", "Nb", "Nb", "Nb", "Nb", "Nb", "Nb"], "cartesian_positions_angstrom": [[-4.471, 6.847, -16.065], [-0.456, 8.263, -16.056], [3.557, 5.414, -16.034], [-0.453, 3.991, -16.028], [-1.907, 6.187, -15.171], [1.01, 6.066, -15.144], [-3.014, 8.891, -15.133], [2.1, 3.352, -15.049], [-4.478, 4.721, -14.265], [-6.473, 6.146, -14.246], [-2.471, 3.279, -14.224], [-0.439, 1.874, -14.196], [0.029, 4.626, -12.94], [-0.966, 7.625, -12.968], [-3.968, 7.528, -13.003], [3.154, 4.746, -12.916], [-2.414, 5.482, -12.703], [-2.469, 9.7, -12.647], [1.511, 6.734, -12.636], [1.59, 2.565, -12.388], [-3.937, 3.864, -11.497], [-1.312, 2.968, -11.479], [0.013, 5.616, -10.273], [-4.031, 11.118, -10.262], [-1.956, 7.206, -10.222], [-6.122, 7.055, -10.147], [-4.003, 5.77, -9.907], [2.105, 6.968, -9.753], [-6.038, 8.495, -8.09], [-4.005, 9.919, -8.089], [0.02, 4.314, -8.086], [-2.006, 8.492, -8.081], [-4.024, 4.258, -7.974], [-1.973, 2.901, -7.927], [-2.007, 7.095, -6.02], [-6.02, 7.095, -6.02], [2.007, 7.095, -6.02], [-4.013, 5.676, -6.02], [-8.027, 5.676, -6.02], [0.0, 5.676, -6.02], [-4.013, 4.257, -4.013], [-4.013, 9.932, -4.013], [0.0, 4.257, -4.013], [-2.007, 8.514, -4.013], [-6.02, 8.514, -4.013], [-2.007, 2.838, -4.013], [-2.007, 7.095, -2.007], [-6.02, 7.095, -2.007], [2.007, 7.095, -2.007], [-4.013, 5.676, -2.007], [-8.027, 5.676, -2.007], [0.0, 5.676, -2.007], [-4.013, 4.257, 0.0], [-4.013, 9.932, 0.0], [0.0, 4.257, 0.0], [-2.007, 8.514, 0.0], [-6.02, 8.514, 0.0], [-2.007, 2.838, 0.0], [-2.007, 7.095, 2.007], [-6.02, 7.095, 2.007], [2.007, 7.095, 2.007], [-4.013, 5.676, 2.007], [-8.027, 5.676, 2.007], [0.0, 5.676, 2.007], [-4.013, 4.257, 4.013], [-4.013, 9.932, 4.013], [0.0, 4.257, 4.013], [-2.007, 8.514, 4.013], [-6.02, 8.514, 4.013], [-2.007, 2.838, 4.013], [-2.007, 7.095, 6.02], [-6.02, 7.095, 6.02], [2.007, 7.095, 6.02], [-4.013, 5.676, 6.02], [-8.027, 5.676, 6.02], [0.0, 5.676, 6.02], [-0.038, 4.214, 7.959], [-2.047, 2.81, 8.046], [-4.076, 4.201, 8.056], [2.017, 2.884, 7.991], [-3.93, 9.816, 7.895], [-1.998, 8.335, 8.224], [-7.884, 5.786, 9.702], [0.33, 5.488, 9.99], [-1.862, 1.518, 10.137], [-4.317, 5.23, 10.334], [-5.868, 7.201, 10.066], [-2.652, 9.225, 10.957], [2.466, 4.023, 11.124], [-1.545, 6.817, 10.968], [-4.087, 7.328, 12.31], [-0.065, 4.243, 12.238], [-4.062, 2.875, 12.262], [0.059, 0.043, 12.37], [-2.552, 5.093, 12.715], [-1.62, 2.091, 12.76], [-5.506, 5.007, 12.908], [1.461, 2.246, 12.918], [-2.043, 7.878, 14.001], [1.937, 5.026, 14.017], [-0.075, 6.417, 14.028], [-4.042, 9.325, 14.062], [-4.56, 6.438, 14.904], [-3.509, 3.661, 14.854], [-0.604, 3.548, 14.874], [0.485, 0.816, 14.943], [-2.057, 5.732, 15.817], [-2.058, 1.484, 15.831], [-6.047, 4.333, 15.833], [1.957, 2.911, 15.837], [-0.552, 7.862, 16.762], [3.454, 5.024, 16.798], [0.459, 5.032, 16.771], [-3.536, 7.89, 16.786], [-2.053, 3.609, 17.709], [-6.056, 6.458, 17.726], [-0.043, 2.198, 17.729], [-4.055, 5.031, 17.706], [-1.54, 6.466, 18.692], [2.476, 3.629, 18.705], [1.449, 6.441, 18.701], [-2.557, 9.281, 18.704], [-0.043, 4.326, 19.619], [-4.056, 7.164, 19.626], [-4.058, 2.905, 19.618], [-0.042, 0.068, 19.63], [-2.564, 5.025, 20.531], [1.455, 2.184, 20.551], [-1.538, 2.209, 20.542], [-5.55, 5.048, 20.549], [-0.043, 6.453, 21.508], [-4.054, 9.289, 21.534], [1.968, 5.034, 21.515], [-2.054, 7.87, 21.529], [-3.553, 3.631, 22.462], [0.48, 0.795, 22.48], [-0.558, 3.597, 22.461], [-4.563, 6.455, 22.491]]}, "structure_relaxed_in_r2scan": {"lattice_angstrom": [[4.013, 5.676, 0.0], [-8.027, 5.676, 0.0], [2.353, -0.973, 39.476]], "species": ["Os", "Os", "Os", "Os", "Nb", "Nb", "Nb", "Nb", "Nb", "Nb", "Nb", "Nb", "Nb", "Nb", "Nb", "Nb", "Ge", "Ge", "Ge", "Ge", "Ge", "Ge", "Ge", "Ge", "Ge", "Ge", "Ge", "Ge", "Ge", "Ge", "Ge", "Ge", "Ge", "Ge", "Ge", "Ge", "Ge", "Ge", "Ge", "Ge", "Ge", "Ge", "Ge", "Ge", "Ge", "Ge", "Ge", "Ge", "Ge", "Ge", "Ge", "Ge", "Ge", "Ge", "Ge", "Ge", "Ge", "Ge", "Ge", "Ge", "Ge", "Ge", "Ge", "Ge", "Ge", "Ge", "Ge", "Ge", "Ge", "Ge", "Ge", "Ge", "Ge", "Ge", "Ge", "Ge", "Ge", "Ge", "Ge", "Ge", "Ge", "Ge", "Ge", "Ge", "Ge", "Ge", "Ge", "Nb", "Nb", "Ge", "Ge", "Ge", "Ge", "Ge", "Nb", "Nb", "Nb", "Nb", "Nb", "Nb", "Nb", "Nb", "Nb", "Nb", "Nb", "Nb", "Os", "Os", "Os", "Os", "Nb", "Nb", "Nb", "Nb", "Nb", "Nb", "Nb", "Nb", "Nb", "Nb", "Nb", "Nb", "Os", "Os", "Os", "Os", "Nb", "Nb", "Nb", "Nb", "Nb", "Nb", "Nb", "Nb", "Nb", "Nb", "Nb", "Nb"], "cartesian_positions_angstrom": [[-4.392, 6.807, -16.083], [-0.396, 8.199, -16.081], [3.627, 5.376, -16.035], [-0.377, 3.941, -16.036], [-1.834, 6.116, -15.182], [1.069, 6.023, -15.155], [-2.926, 8.861, -15.151], [2.144, 3.292, -15.048], [-4.406, 4.662, -14.31], [-6.396, 6.117, -14.277], [-2.41, 3.201, -14.28], [-0.371, 1.826, -14.18], [0.082, 4.591, -12.889], [-0.917, 7.562, -12.959], [-3.881, 7.476, -13.11], [3.224, 4.717, -12.968], [-2.388, 5.394, -12.701], [-2.415, 9.686, -12.547], [1.592, 6.683, -12.629], [1.716, 2.563, -12.321], [-4.025, 3.876, -11.472], [-1.331, 2.96, -11.48], [0.028, 5.619, -10.234], [-4.106, 11.12, -10.283], [-1.95, 7.162, -10.204], [-6.16, 7.001, -10.096], [-4.017, 5.762, -9.87], [2.061, 6.995, -9.707], [-6.044, 8.489, -8.069], [-4.025, 9.92, -8.086], [0.021, 4.31, -8.07], [-2.03, 8.489, -8.079], [-4.052, 4.248, -7.949], [-1.996, 2.926, -7.906], [-2.007, 7.095, -6.02], [-6.02, 7.095, -6.02], [2.007, 7.095, -6.02], [-4.013, 5.676, -6.02], [-8.027, 5.676, -6.02], [0.0, 5.676, -6.02], [-4.013, 4.257, -4.013], [-4.013, 9.932, -4.013], [0.0, 4.257, -4.013], [-2.007, 8.514, -4.013], [-6.02, 8.514, -4.013], [-2.007, 2.838, -4.013], [-2.007, 7.095, -2.007], [-6.02, 7.095, -2.007], [2.007, 7.095, -2.007], [-4.013, 5.676, -2.007], [-8.027, 5.676, -2.007], [0.0, 5.676, -2.007], [-4.013, 4.257, 0.0], [-4.013, 9.932, 0.0], [0.0, 4.257, 0.0], [-2.007, 8.514, 0.0], [-6.02, 8.514, 0.0], [-2.007, 2.838, 0.0], [-2.007, 7.095, 2.007], [-6.02, 7.095, 2.007], [2.007, 7.095, 2.007], [-4.013, 5.676, 2.007], [-8.027, 5.676, 2.007], [0.0, 5.676, 2.007], [-4.013, 4.257, 4.013], [-4.013, 9.932, 4.013], [0.0, 4.257, 4.013], [-2.007, 8.514, 4.013], [-6.02, 8.514, 4.013], [-2.007, 2.838, 4.013], [-2.007, 7.095, 6.02], [-6.02, 7.095, 6.02], [2.007, 7.095, 6.02], [-4.013, 5.676, 6.02], [-8.027, 5.676, 6.02], [0.0, 5.676, 6.02], [-0.042, 4.2, 7.955], [-2.059, 2.793, 8.04], [-4.073, 4.196, 8.049], [1.993, 2.822, 8.029], [-3.958, 9.755, 7.867], [-1.987, 8.346, 8.192], [-7.935, 5.772, 9.61], [0.288, 5.566, 9.93], [-1.841, 1.518, 10.154], [-4.162, 5.28, 10.315], [-5.907, 7.088, 10.146], [-2.651, 9.305, 10.906], [2.469, 4.042, 11.022], [-1.606, 6.866, 10.841], [-4.058, 7.477, 12.241], [-0.072, 4.284, 12.14], [-4.056, 2.982, 12.125], [0.034, 0.114, 12.319], [-2.542, 5.21, 12.734], [-1.639, 2.163, 12.768], [-5.493, 5.143, 12.841], [1.477, 2.3, 12.863], [-2.018, 7.994, 13.947], [1.934, 5.106, 13.986], [-0.072, 6.519, 13.977], [-4.028, 9.421, 14.009], [-4.552, 6.552, 14.847], [-3.504, 3.754, 14.789], [-0.586, 3.643, 14.843], [0.478, 0.9, 14.904], [-2.046, 5.821, 15.766], [-2.056, 1.569, 15.787], [-6.022, 4.435, 15.789], [1.963, 2.992, 15.802], [-0.537, 7.959, 16.714], [3.473, 5.114, 16.761], [0.452, 5.108, 16.731], [-3.521, 7.97, 16.751], [-2.05, 3.69, 17.678], [-6.044, 6.541, 17.689], [-0.038, 2.282, 17.706], [-4.036, 5.121, 17.673], [-1.534, 6.544, 18.649], [2.484, 3.705, 18.666], [1.459, 6.524, 18.654], [-2.542, 9.365, 18.669], [-0.035, 4.4, 19.597], [-4.049, 7.248, 19.608], [-4.052, 2.983, 19.591], [-0.033, 0.148, 19.605], [-2.556, 5.102, 20.517], [1.467, 2.26, 20.551], [-1.534, 2.281, 20.533], [-5.546, 5.125, 20.55], [-0.039, 6.534, 21.474], [-4.038, 9.366, 21.54], [1.973, 5.107, 21.484], [-2.053, 7.946, 21.521], [-3.557, 3.694, 22.453], [0.478, 0.857, 22.46], [-0.544, 3.693, 22.433], [-4.543, 6.539, 22.484]]}}], "notes_on_the_results": {"notes": ["at hole barriers under 0.02 eV the Fermi level is inside r²SCAN's own valence band, whose holes may hold the barrier up", "the search could add or remove atoms at the chemical potentials given, as if from a reservoir, and the interface energy includes what that gained; had the two crystals been their only source, with pure elements left over, the same cells would give 1.10 J/m², or less if those elements reacted in turn"]}, "run_times": ["structure search with the learned potential PET-MAD (138 atoms): 722 s on 16 vCPUs (AMD EPYC).", "r²SCAN relaxation in our DFT code (138 atoms): 433 s on 16 vCPUs (AMD EPYC).", "r²SCAN single point in our DFT code (138 atoms): 526 s on 60 vCPUs (AMD EPYC)."]}